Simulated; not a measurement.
{"formula": "Ag2HgO2", "space_group": "P4_32_12", "property": "band gap under pressure", "method": {"name": "r²SCAN, from cells of slightly less and more volume with the shape and atoms relaxed, at 0 K", "program": "dft", "known_error": "In our tests of r²SCAN on nine mostly stiff crystals without moments, the gap's dE/d ln V was on average 1.0 eV from the measured one and its dE/dP 7 meV per GPa, though a soft crystal's error per GPa can be many times that."}, "notes": ["The slopes leave out spin–orbit coupling, which can change them.", "The remaining notes are on the crystal's structure and ground state.", "r²SCAN puts Cu's and Ag's filled d levels too high, so such a compound's gap is typically 0.8 to 1.5 eV too narrow, and can close."], "caution": "Some of these results are doubtful; see the notes after them.", "structure": {"cell": {"a": 6.222, "c": 8.371}, "sites": [["Ag", "8b", 0.0015, 0.2456, 0.1221], ["Hg", "4a", 0.7888, 0.7888, 0], ["O", "8b", 0.1233, 0.2519, 0.7334]], "relaxed_in": "r²SCAN", "starting_structure": "a measured one from the Crystallography Open Database"}, "values": {"gap_slope_with_pressure_meV_per_GPa": 8.9, "gap_slope_with_log_volume_eV": -0.44, "least_direct_gap_slope_with_log_volume_eV": -0.44, "hydrostatic_bulk_modulus_GPa": 49.3}, "ground_state": {"method": "r²SCAN", "program": "dft", "energy_above_hull_meV_per_atom": 0, "band_gap_eV": 0.69, "band_gap_with_spin_orbit_eV": 0.68, "magnetic_order": "none"}, "notes_on_the_results": {"notes": ["With 2% less and more volume (steps of 0.02 in ln V), and the shape and atoms relaxed, the pressure changes by +1.06 and −0.91 GPa, which is a bulk modulus of 49.3 GPa. Each 1% of volume changes a by 0.54% and c by −0.09%.", "The r²SCAN gap changes by +10 meV when squeezed and by −7 meV when stretched, so dE/d ln V is −0.44 eV and dE/dP is 8.9 meV per GPa.", "The gap stays direct, so the least direct gap has nearly the same slope.", "A slope of under 1 eV in the volume is within the method's error, so even its sign is unsure."]}, "run_times": {"this_property": ["r²SCAN relaxation in a fixed cell, 5 runs (20 atoms, 108 k-points): from 18 s (1 step) to 30 s (4 steps) on 16 vCPUs (AMD EPYC), summing to 1.9 min.", "r²SCAN single point with band energies, 3 runs (20 atoms, bands at 15 k-points): from 30 s (72 k-points) to 39 s (64 k-points) on 4 vCPUs (AMD EPYC), summing to 1.7 min.", "Together these used 37 vCPU-minutes."]}}